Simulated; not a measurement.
{"formula": "Y2RhPd3Ge4", "space_group": "P-4m2", "property": "relaxed structure and formation energy", "method": {"name": "r²SCAN", "program": "dft", "known_error": "On alloys and other crystals with few anions or none in our tests, it missed measured formation enthalpies by 0.05 eV per atom and volumes by 1.5% on average. Its competing phases and elements may have used any of our builds. Put on one zero, their energies agreed within 0.13 meV per atom in nine of ten, but about one magnetic run in fifty ended in another state."}, "notes": ["A learned potential took the relaxation's first steps, and DFT finished it. No distortion of lower symmetry was looked for, except any that an order of spins or orbitals brings, so the crystal may be unstable against one.", "The hull is built from a list of measured and predicted phases of these elements, in the same method. Most of those were relaxed by a learned potential and then loosely by DFT, which in a few left the potential's cell as it was.", "In our tests the cohesive energies of 22 transition metals missed by 0.4 eV per atom on average, and a compound carries its elements' errors in proportion.", "The states at the Fermi level are averaged over about 0.1 eV.", "A label such as Pd1 counts that element's sites, in the structure's order.", "Our list of phases has no other structure of this formula, so none was compared."], "structure": {"cell": {"a": 4.113, "c": 10.651}, "sites": [["Y", "2g", 0, 0.5, 0.2459], ["Rh", "1a", 0, 0, 0], ["Pd", "1b", 0.5, 0.5, 0], ["Pd", "2g", 0, 0.5, 0.6394], ["Ge", "1c", 0.5, 0.5, 0.5], ["Ge", "1d", 0, 0, 0.5], ["Ge", "2g", 0, 0.5, 0.8674]], "relaxed_in": "r²SCAN", "before_relaxation": {"source": "a calculated one from the Alexandria database", "space_group": "P-4m2", "cell": {"a": 4.194, "c": 10.506}, "sites": [["Y", "2g", 0, 0.5, 0.2491], ["Rh", "1a", 0, 0, 0], ["Pd", "1b", 0.5, 0.5, 0], ["Pd", "2g", 0, 0.5, 0.6378], ["Ge", "1c", 0.5, 0.5, 0.5], ["Ge", "1d", 0, 0, 0.5], ["Ge", "2g", 0, 0.5, 0.8689]]}}, "values": {"formation_energy_eV_per_atom": -0.82, "energy_above_hull_meV_per_atom": 46, "cohesive_energy_eV_per_atom": 4.97, "band_gap_eV": 0.0, "states_at_fermi_level_per_eV_per_atom": 0.52, "unenhanced_sommerfeld_coefficient_mJ_per_K2_per_mol_of_atoms": 1.23, "density_g_per_cm3": 8.21, "volume_Å3_per_atom": 18.02, "magnetic_order": "none", "dimensions_of_bonding": 3, "is_polar": false, "nearest_neighbours_Å": {"Pd–Ge": 2.43, "Rh–Ge": 2.5, "Y–Ge": 3.15}, "neighbours": {"Y": "8 Ge (4 at 3.15 and 4 at 3.40 Å), 6 Pd (4 at 3.15 and 2 at 3.33 Å) and 2 Rh at 3.33 Å [1 more Ge at 4.03 Å]", "Rh": "4 Ge at 2.50 Å, 4 Pd at 2.91 Å and 4 Y at 3.33 Å", "Pd1": "4 Ge at 2.50 Å, 4 Rh at 2.91 Å and 4 Y at 3.33 Å", "Pd2": "5 Ge (1 at 2.43 and 4 at 2.54 Å) and 4 Y at 3.15 Å", "Ge1 and Ge2": "4 Pd at 2.54 Å, 4 Ge at 2.91 Å and 4 Y at 3.40 Å [distorted cuboctahedron]", "Ge3": "3 Pd (1 at 2.43 and 2 at 2.50 Å), 2 Rh at 2.50 Å and 4 Y at 3.15 Å"}, "lowest_mixture_of_other_formulas": [{"formula": "YPd2Ge2", "space_group": "I4/mmm", "share_of_atoms": 0.75, "formation_energy_eV_per_atom": -0.837, "structure_is_by_analogy": true}, {"formula": "YRh2Ge2", "space_group": "I4/mmm", "share_of_atoms": 0.25, "formation_energy_eV_per_atom": -0.955, "structure_is_from": "the Materials Project"}], "energy_above_that_mixture_meV_per_atom": 46}, "notes_on_the_results": {"notes": ["The formation energy is relative to hcp Y (ferromagnetic in r²SCAN, unlike the real metal; the moments lower that metal by about 40 meV per Y atom), fcc Rh, fcc Pd (ferromagnetic in r²SCAN, unlike the real metal; the moments lower that metal by about 10 meV per Pd atom) and diamond Ge.", "No lower state came from starting with parallel or opposed spins."]}, "run_times": {"relaxation_and_ground_state": ["The learned potential PET-MAD, first guess at the structure, which DFT may not use (10 atoms): 10 s on 4 vCPUs (AMD EPYC).", "r²SCAN single point, 8 runs (10 atoms): from 11 s (196 k-points, light settings) to 26 s (486 k-points) on 4 vCPUs (AMD EPYC), summing to 2.6 min.", "r²SCAN single point, 3 runs (20 atoms, spin-polarised, light settings): from 15 s (100 k-points) to 21 s (128 k-points) on 16 vCPUs (AMD EPYC), summing to 57 s.", "r²SCAN relaxation (10 atoms, 200 k-points, 6 steps): 30 s on 4 vCPUs (AMD EPYC).", "r²SCAN single point with band energies (10 atoms, 256 k-points, bands at 126 k-points): 14 s on 16 vCPUs (AMD EPYC).", "Together these used 32 vCPU-minutes."]}}